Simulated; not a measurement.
{"subject": "Diffusion of Ru along the Σ19 (331)[1-10] symmetric tilt boundary of Cu (fcc)", "series": ["Solutes and the host's own atoms diffusing along the Σ19 (331)[1-10] symmetric tilt boundary of Cu (fcc), in which the moving element changes", "Diffusion of Ru along grain boundaries of Cu (fcc), in which the boundary changes", "Diffusion of Ru along the Σ19 (331)[1-10] symmetric tilt boundary of metals, in which the host changes"], "method": "Plane-wave PAW r²SCAN, at a cutoff of 450 eV, with no spin–orbit coupling, zero-point energy, tunnelling or entropy. The periodic cell has 224 sites and one defect, 10.1 Å from its images. Its size is fixed, as are the atoms at its second boundary, 11.7 Å away. The perfect crystal's cell has 108 sites, and meshes that are about as dense. A learned potential proposed the defect's forms and the hops between them, some of several atoms at once, within about 4.5 Å of the boundary. An optimiser of ours then relaxed on r²SCAN's forces the forms that might be lowest, and the forms and saddles of the lowest routes, aiming at 0.03 eV/Å, on 4 k-points and with a Gaussian smearing of 0.25 eV. It passed by those of the host's hops that the potential, corrected by the case's DFT results, put about 0.3 eV or more under their route's top. Hops in which atoms pass from site to site in a ring round the cell were left out. Each relaxed hop was traced from end to end, in steps that move no atom by more than about 1 Å, so a short one may have no points but its ends and its top. No frequencies were calculated. Each energy is a single point on 24 k-points, with a search for lower electronic states, extrapolated from a smearing of 0.15 eV. There the program solves a few k-points and interpolates to the rest, and the search's trials take a coarser mesh. The other methods are such single points on r²SCAN's deciding structures, on 24 k-points, scaled to their own volume of Cu: PBEsol (360 eV, lengths × 0.9964) and RPBE (360 eV, lengths × 1.0269). Lengths, charges and moments are r²SCAN's. A route is a chain of hops that carries Ru on without end, at least partly along the named direction, and its migration barrier is its highest point over that defect's lowest form. A guest and its vacancy or extra atom travel together, within about half the cell's width, so routes on which they part are left out. Each activation energy counts from the lowest state in its own cell, so where the boundary binds the mover it can have a higher one than the crystal and still carry more. An activation energy adds the cost of forming that defect from the lowest state of Ru in the same cell, with the host's atoms taken from or given to the perfect crystal.", "known_errors": "In random cases without a gap, a second search, twice as hard and on another potential, changed the easiest direction's value by 0.03 eV on average (2% of the mean value), and by over 0.1 eV in 4 of 32, and the other direction's by 0.02 eV on average (1% of the mean value), and by over 0.1 eV in 3 of 32. In tests, mostly of metals' grain boundaries, a new search in a cell of about twice the area changed the easiest direction's value by 0.15 eV on average (8% of the mean value), and by over 0.1 eV in 7 of 12, and the other direction's by 0.13 eV on average (6% of the mean value), and by over 0.1 eV in 3 of 11. One ordered boundary or interface at 0 K isn't a real one, which is more disordered and has many routes.", "lab_check": "This sort missed its lab check, of activation energies in metals. Differences between guests in one metal were off by 0.41 eV, or 148% of their measured size. Differences between metals' self-diffusion were off by 0.50 eV, or 54% of their measured size. Most guests' measurements are of the triple product, which includes segregation, and were compared with the route's top over the guest in the perfect crystal. The median of three of our higher-energy boundaries stood for a polycrystal. Each was taken in its easiest direction, though a real polycrystal needs the harder ones too.", "clean_boundary": {"method": "r²SCAN", "crystal": "fcc", "sigma": 19, "disorientation_deg": 26.53, "energy_J_m2": 0.893, "excess_volume_A": 0.22, "work_of_separation_J_m2": 2.73, "roomiest_hole_radius_A": 2.01, "roomiest_hole_radius_in_the_bulk_A": 1.79, "repeat_in_coincidence_cells": 2, "found_by": "A search of 4,883 trials on interatomic potentials, ranked by the learned PET-MAD, varied the grains' slide, the boundary's number of atoms and its repeat, at the crystal's composition. r²SCAN relaxed the lowest candidates, and this is the lowest of those that ended soundly, or the simplest that ties with it. Another form lies within 3% of its energy."}, "doubts": ["Some of these results are doubtful; see the notes after them."], "in_the_perfect_crystal": [{"defect": "Ru on a site", "searched": {"PET-MAD": {"starts": 5, "forms": 1}, "r²SCAN": {"forms": 1}}, "forms": [{"form": "A", "Ru": {"neighbours_A": {"Cu": [2.55, 2.55, 2.55, 2.55, 2.55, 2.56, 2.56, 2.56, 2.56, 2.56, 2.56, 2.56]}, "next_atom_beyond_those_A": 3.58, "Voronoi_volume_A3": 11.8, "from_the_nearest_Cu_site_A": 0.0, "Bader_charge_e": -0.25, "moment_muB": -0.0}, "over_the_lowest_form_eV": {"r²SCAN": 0.0}}], "lowest_form_over_the_lowest_state_of_Ru_here_eV": {"r²SCAN": 0.0, "PBEsol": 0.0, "RPBE": 0.0}}, {"defect": "Ru in place of Cu, with one Cu vacancy", "searched": {"PET-MAD": {"starts": 20, "forms": 6, "paths": 9}, "r²SCAN": {"forms": 6, "paths": 1}}, "forms": [{"form": "A", "Ru": {"neighbours_A": {"Cu": [2.54, 2.55, 2.55, 2.55, 2.55, 2.55, 2.56, 2.56, 2.56, 2.56, 2.56, 2.56]}, "next_atom_beyond_those_A": 3.56, "Voronoi_volume_A3": 11.8, "from_the_nearest_Cu_site_A": 0.02, "Bader_charge_e": -0.25, "moment_muB": -0.0}, "emptiest_Cu_site_before_it_was_emptied": {"neighbours_A": {"Cu": [2.53, 2.53, 2.53, 2.53, 2.53, 2.53, 2.53, 2.53, 2.53, 2.53, 2.53, 2.53]}, "next_atom_beyond_those_A": 3.58, "Voronoi_volume_A3": 11.4}, "nearest_atom_to_that_site_now_A": 2.48, "Ru_to_that_A": 4.36, "over_the_lowest_form_eV": {"r²SCAN": 0.0}}, {"form": "B", "Ru": {"neighbours_A": {"Cu": [2.55, 2.55, 2.55, 2.56, 2.56, 2.56, 2.56, 2.56, 2.56, 2.56, 2.56, 2.56]}, "next_atom_beyond_those_A": 3.57, "Voronoi_volume_A3": 11.8, "from_the_nearest_Cu_site_A": 0.01, "Bader_charge_e": -0.25, "moment_muB": 0.0}, "emptiest_Cu_site_before_it_was_emptied": {"neighbours_A": {"Cu": [2.53, 2.53, 2.53, 2.53, 2.53, 2.53, 2.53, 2.53, 2.53, 2.53, 2.53, 2.53]}, "next_atom_beyond_those_A": 3.58, "Voronoi_volume_A3": 11.4}, "nearest_atom_to_that_site_now_A": 2.49, "Ru_to_that_A": 5.65, "over_the_lowest_form_eV": {"r²SCAN": 0.05}}, {"form": "C", "Ru": {"neighbours_A": {"Cu": [2.55, 2.55, 2.55, 2.55, 2.56, 2.56, 2.56, 2.56, 2.56, 2.56, 2.56, 2.58]}, "next_atom_beyond_those_A": 3.57, "Voronoi_volume_A3": 11.8, "from_the_nearest_Cu_site_A": 0.01, "Bader_charge_e": -0.25, "moment_muB": -0.0}, "emptiest_Cu_site_before_it_was_emptied": {"neighbours_A": {"Cu": [2.53, 2.53, 2.53, 2.53, 2.53, 2.53, 2.53, 2.53, 2.53, 2.53, 2.53, 2.53]}, "next_atom_beyond_those_A": 3.58, "Voronoi_volume_A3": 11.4}, "nearest_atom_to_that_site_now_A": 2.46, "Ru_to_that_A": 5.04, "over_the_lowest_form_eV": {"r²SCAN": 0.1}}, {"form": "D", "Ru": {"neighbours_A": {"Cu": [2.52, 2.52, 2.52, 2.52, 2.55, 2.55, 2.57, 2.57, 2.58, 2.58, 2.58]}, "next_atom_beyond_those_A": 3.49, "Voronoi_volume_A3": 12.7, "from_the_nearest_Cu_site_A": 0.06, "Bader_charge_e": -0.23, "moment_muB": 0.0}, "emptiest_Cu_site_before_it_was_emptied": {"neighbours_A": {"Cu": [2.53, 2.53, 2.53, 2.53, 2.53, 2.53, 2.53, 2.53, 2.53, 2.53, 2.53, 2.53]}, "next_atom_beyond_those_A": 3.58, "Voronoi_volume_A3": 11.4}, "nearest_atom_to_that_site_now_A": 2.46, "Ru_to_that_A": 2.46, "over_the_lowest_form_eV": {"r²SCAN": 0.13}}], "lowest_form_over_the_lowest_state_of_Ru_here_eV": {"r²SCAN": 1.13, "PBEsol": 1.23, "RPBE": 0.98}, "main_hops": [{"hop": 1, "between_forms": ["D", "D"], "atoms_that_move_A": [["Ru", 2.4]], "Ru_at_the_top": {"neighbours_A": {"Cu": [2.41, 2.41, 2.41, 2.41, 2.73, 2.73, 2.73, 2.73]}, "next_atom_beyond_those_A": 3.28, "Voronoi_volume_A3": 14.8, "Bader_charge_e": -0.03, "moment_muB": 1.37}, "top_over_its_two_ends_eV": {"r²SCAN": [1.14, 1.14]}, "top_over_the_lowest_form_eV": {"r²SCAN": 1.26}}], "lowest_route_in_any_direction": {"hops_in_a_repeat": 5, "repeat_A": 2.53, "highest_hop": 1, "migration_barrier_eV": {"r²SCAN": 1.26, "PBEsol": 1.33, "RPBE": 1.22}}}, {"defect": "Ru as an interstitial, or on a site beside an interstitial Cu atom", "not_calculated": "The learned potential put this defect's forms, and any routes that it found, over 1 eV above another's."}], "at_the_boundary": [{"defect": "Ru on a site", "searched": {"PET-MAD": {"starts": 27, "forms": 11}, "r²SCAN": {"forms": 3}}, "forms": [{"form": "A", "Ru": {"height_A": 2.31, "neighbours_A": {"Cu": [2.55, 2.55, 2.6, 2.6, 2.6, 2.6, 2.63, 2.63, 2.63, 2.64, 2.68, 2.72, 2.72]}, "next_atom_beyond_those_A": 3.66, "Voronoi_volume_A3": 12.4, "from_the_nearest_Cu_site_A": 0.03, "Bader_charge_e": -0.23, "moment_muB": -0.0}, "over_the_lowest_form_eV": {"r²SCAN": 0.0}}], "lowest_form_over_the_lowest_state_of_Ru_here_eV": {"r²SCAN": 0.0, "PBEsol": 0.0, "RPBE": 0.0}}, {"defect": "Ru in place of Cu, with one Cu vacancy", "searched": {"PET-MAD": {"starts": 263, "forms": 258, "paths": 850}, "r²SCAN": {"forms": 41, "paths": 33, "further_tops_looked_at": 17}}, "forms": [{"form": "A", "Ru": {"height_A": 0.72, "neighbours_A": {"Cu": [2.68, 2.69, 2.69, 2.69, 2.7, 2.72, 2.73, 2.74, 2.75, 2.77, 2.78]}, "next_atom_beyond_those_A": 3.27, "Voronoi_volume_A3": 15.5, "from_the_nearest_Cu_site_A": 1.11, "Bader_charge_e": -0.01, "moment_muB": 1.36}, "emptiest_Cu_site_before_it_was_emptied": {"height_A": 0.04, "neighbours_A": {"Cu": [2.39, 2.48, 2.51, 2.51, 2.51, 2.51, 2.53, 2.53, 2.73, 2.73, 2.73]}, "next_atom_beyond_those_A": 3.34, "Voronoi_volume_A3": 12.4}, "nearest_atom_to_that_site_now_A": 1.37, "Ru_to_that_A": 1.37, "over_the_lowest_form_eV": {"r²SCAN": 0.0}}, {"form": "B", "Ru": {"height_A": 2.24, "neighbours_A": {"Cu": [2.54, 2.55, 2.6, 2.6, 2.61, 2.61, 2.62, 2.62, 2.66, 2.66, 2.67, 2.68, 2.71]}, "next_atom_beyond_those_A": 3.65, "Voronoi_volume_A3": 12.4, "from_the_nearest_Cu_site_A": 0.1, "Bader_charge_e": -0.25, "moment_muB": -0.0}, "emptiest_Cu_site_before_it_was_emptied": {"height_A": 1.1, "neighbours_A": {"Cu": [2.42, 2.42, 2.44, 2.44, 2.47, 2.47, 2.48, 2.51, 2.51, 2.53, 2.53]}, "next_atom_beyond_those_A": 3.27, "Voronoi_volume_A3": 11.2}, "nearest_atom_to_that_site_now_A": 2.29, "Ru_to_that_A": 3.57, "over_the_lowest_form_eV": {"r²SCAN": 0.02}}, {"form": "C", "Ru": {"height_A": 2.32, "neighbours_A": {"Cu": [2.55, 2.56, 2.58, 2.59, 2.59, 2.6, 2.63, 2.63, 2.63, 2.64, 2.67, 2.72, 2.72]}, "next_atom_beyond_those_A": 3.64, "Voronoi_volume_A3": 12.4, "from_the_nearest_Cu_site_A": 0.04, "Bader_charge_e": -0.22, "moment_muB": -0.0}, "emptiest_Cu_site_before_it_was_emptied": {"height_A": 0.04, "neighbours_A": {"Cu": [2.39, 2.48, 2.51, 2.51, 2.51, 2.51, 2.53, 2.53, 2.73, 2.73, 2.73]}, "next_atom_beyond_those_A": 3.34, "Voronoi_volume_A3": 12.4}, "nearest_atom_to_that_site_now_A": 1.4, "Ru_to_that_A": 4.5, "host_atoms_well_off_their_sites": 1, "over_the_lowest_form_eV": {"r²SCAN": 0.04}}, {"form": "D", "Ru": {"height_A": 0.54, "neighbours_A": {"Cu": [2.45, 2.47, 2.5, 2.54, 2.54, 2.68, 2.71, 2.71, 2.71, 2.87, 3.04]}, "next_atom_beyond_those_A": 3.13, "Voronoi_volume_A3": 14.1, "from_the_nearest_Cu_site_A": 0.48, "Bader_charge_e": -0.12, "moment_muB": 0.98}, "emptiest_Cu_site_before_it_was_emptied": {"height_A": 1.1, "neighbours_A": {"Cu": [2.42, 2.42, 2.44, 2.44, 2.47, 2.47, 2.48, 2.51, 2.51, 2.53, 2.53]}, "next_atom_beyond_those_A": 3.27, "Voronoi_volume_A3": 11.2}, "nearest_atom_to_that_site_now_A": 2.02, "Ru_to_that_A": 2.02, "over_the_lowest_form_eV": {"r²SCAN": 0.31}}, {"form": "E", "Ru": {"height_A": 0.05, "neighbours_A": {"Cu": [2.44, 2.51, 2.51, 2.52, 2.54, 2.56, 2.6, 2.68, 2.7, 2.76]}, "next_atom_beyond_those_A": 3.32, "Voronoi_volume_A3": 13.6, "from_the_nearest_Cu_site_A": 0.07, "Bader_charge_e": -0.13, "moment_muB": 1.02}, "emptiest_Cu_site_before_it_was_emptied": {"height_A": 1.1, "neighbours_A": {"Cu": [2.42, 2.42, 2.44, 2.44, 2.47, 2.47, 2.48, 2.51, 2.51, 2.53, 2.53]}, "next_atom_beyond_those_A": 3.27, "Voronoi_volume_A3": 11.2}, "nearest_atom_to_that_site_now_A": 2.28, "Ru_to_that_A": 2.46, "over_the_lowest_form_eV": {"r²SCAN": 0.32}}, {"form": "F", "Ru": {"height_A": 1.49, "neighbours_A": {"Cu": [2.45, 2.51, 2.55, 2.56, 2.56, 2.59, 2.64, 2.65, 2.65, 2.76, 3.07]}, "next_atom_beyond_those_A": 3.43, "Voronoi_volume_A3": 14.0, "from_the_nearest_Cu_site_A": 0.36, "Bader_charge_e": -0.14, "moment_muB": 0.97}, "emptiest_Cu_site_before_it_was_emptied": {"height_A": 0.92, "neighbours_A": {"Cu": [2.42, 2.42, 2.44, 2.44, 2.44, 2.48, 2.53, 2.53, 2.56, 2.56]}, "next_atom_beyond_those_A": 3.12, "Voronoi_volume_A3": 11.9}, "nearest_atom_to_that_site_now_A": 2.15, "Ru_to_that_A": 2.15, "over_the_lowest_form_eV": {"r²SCAN": 0.33}}, {"form": "G", "Ru": {"height_A": 0.88, "neighbours_A": {"Cu": [2.45, 2.46, 2.47, 2.48, 2.52, 2.54, 2.56, 2.56, 2.61, 2.61]}, "next_atom_beyond_those_A": 3.06, "Voronoi_volume_A3": 12.5, "from_the_nearest_Cu_site_A": 0.1, "Bader_charge_e": -0.22, "moment_muB": -0.0}, "emptiest_Cu_site_before_it_was_emptied": {"height_A": 1.73, "neighbours_A": {"Cu": [2.39, 2.47, 2.47, 2.5, 2.53, 2.53, 2.53, 2.53, 2.56, 2.56]}, "next_atom_beyond_those_A": 3.12, "Voronoi_volume_A3": 12.4}, "nearest_atom_to_that_site_now_A": 2.04, "Ru_to_that_A": 3.94, "over_the_lowest_form_eV": {"r²SCAN": 0.47}}, {"form": "H", "Ru": {"height_A": 0.81, "neighbours_A": {"Cu": [2.43, 2.47, 2.48, 2.51, 2.53, 2.68, 2.72, 2.77, 2.78, 2.79, 2.96]}, "next_atom_beyond_those_A": 3.37, "Voronoi_volume_A3": 14.3, "from_the_nearest_Cu_site_A": 0.55, "Bader_charge_e": -0.1, "moment_muB": 1.09}, "emptiest_Cu_site_before_it_was_emptied": {"height_A": 1.76, "neighbours_A": {"Cu": [2.44, 2.44, 2.46, 2.46, 2.51, 2.51, 2.53, 2.53, 2.56, 2.56, 2.56]}, "next_atom_beyond_those_A": 3.27, "Voronoi_volume_A3": 11.7}, "nearest_atom_to_that_site_now_A": 2.01, "Ru_to_that_A": 2.01, "over_the_lowest_form_eV": {"r²SCAN": 0.51}}, {"form": "I", "Ru": {"height_A": 1.05, "neighbours_A": {"Cu": [2.44, 2.46, 2.47, 2.48, 2.5, 2.53, 2.56, 2.57, 2.58, 2.58, 3.01]}, "next_atom_beyond_those_A": 3.57, "Voronoi_volume_A3": 12.6, "from_the_nearest_Cu_site_A": 0.15, "Bader_charge_e": -0.24, "moment_muB": -0.0}, "emptiest_Cu_site_before_it_was_emptied": {"height_A": 0.04, "neighbours_A": {"Cu": [2.39, 2.48, 2.51, 2.51, 2.51, 2.51, 2.53, 2.53, 2.73, 2.73, 2.73]}, "next_atom_beyond_those_A": 3.34, "Voronoi_volume_A3": 12.4}, "nearest_atom_to_that_site_now_A": 1.33, "Ru_to_that_A": 2.37, "host_atoms_well_off_their_sites": 1, "over_the_lowest_form_eV": {"r²SCAN": 0.51}}], "main_hops": [{"hop": 1, "between_forms": ["H", "F"], "atoms_that_move_A": [["Ru", 1.7]], "Ru_at_the_top": {"height_A": 0.86, "neighbours_A": {"Cu": [2.45, 2.47, 2.53, 2.55, 2.6, 2.67, 2.68, 2.69]}, "next_atom_beyond_those_A": 3.08, "Voronoi_volume_A3": 14.8, "Bader_charge_e": -0.07, "moment_muB": 1.07}, "top_over_its_two_ends_eV": {"r²SCAN": [0.07, 0.26]}, "top_over_the_lowest_form_eV": {"r²SCAN": 0.59}}, {"hop": 2, "between_forms": ["one that isn't listed", "one that isn't listed"], "atoms_that_move_A": [["Cu", 2.36], ["Cu", 1.22], ["Cu", 1.1]], "Cu_at_the_top": {"height_A": 0.1, "neighbours_A": {"Cu": [2.38, 2.39, 2.44, 2.49, 2.51, 2.7], "Ru": [2.61]}, "next_atom_beyond_those_A": 3.1, "Voronoi_volume_A3": 15.0, "Bader_charge_e": 0.08, "moment_muB": -0.0}, "top_over_the_lowest_form_eV": {"r²SCAN": 0.63}}, {"hop": 3, "between_forms": ["one that isn't listed", "H"], "atoms_that_move_A": [["Cu", 2.22], ["Cu", 1.08]], "Cu_at_the_top": {"height_A": 0.95, "neighbours_A": {"Cu": [2.37, 2.43, 2.48, 2.52, 2.66, 2.68, 2.71], "Ru": [2.54]}, "next_atom_beyond_those_A": 3.05, "Voronoi_volume_A3": 14.4, "Bader_charge_e": 0.06, "moment_muB": -0.0}, "top_over_the_lowest_form_eV": {"r²SCAN": 0.66}}, {"hop": 4, "between_forms": ["one that isn't listed", "one that isn't listed"], "atoms_that_move_A": [["Cu", 1.98], ["Cu", 0.89]], "Cu_at_the_top": {"height_A": 0.73, "neighbours_A": {"Cu": [2.35, 2.35, 2.38, 2.4, 2.52, 2.54], "Ru": [2.49]}, "next_atom_beyond_those_A": 2.83, "Voronoi_volume_A3": 12.8, "Bader_charge_e": 0.03, "moment_muB": 0.01}, "top_over_the_lowest_form_eV": {"r²SCAN": 0.67}}, {"hop": 5, "between_forms": ["G", "D"], "atoms_that_move_A": [["Cu", 2.12]], "Cu_at_the_top": {"height_A": 1.2, "neighbours_A": {"Cu": [2.34, 2.36, 2.38, 2.43, 2.59, 2.78, 2.87], "Ru": [2.5]}, "next_atom_beyond_those_A": 3.0, "Voronoi_volume_A3": 13.8, "Bader_charge_e": 0.05, "moment_muB": 0.0}, "top_over_its_two_ends_eV": {"r²SCAN": [0.2, 0.36]}, "top_over_the_lowest_form_eV": {"r²SCAN": 0.67}}, {"hop": 6, "between_forms": ["I", "one that isn't listed"], "atoms_that_move_A": [["Cu", 2.26], ["Cu", 1.19]], "Cu_at_the_top": {"height_A": 0.09, "neighbours_A": {"Cu": [2.38, 2.39, 2.44, 2.5, 2.53, 2.53, 2.66]}, "next_atom_beyond_those_A": 3.03, "Voronoi_volume_A3": 14.6, "Bader_charge_e": 0.08, "moment_muB": -0.0}, "top_over_the_lowest_form_eV": {"r²SCAN": 0.73}}, {"hop": 7, "between_forms": ["one that isn't listed", "one that isn't listed"], "atoms_that_move_A": [["Cu", 2.24]], "Cu_at_the_top": {"height_A": 0.76, "neighbours_A": {"Cu": [2.37, 2.38, 2.44, 2.48, 2.58, 2.6, 2.7, 2.7]}, "next_atom_beyond_those_A": 3.25, "Voronoi_volume_A3": 14.4, "Bader_charge_e": 0.06, "moment_muB": -0.0}, "top_over_the_lowest_form_eV": {"r²SCAN": 0.8}}, {"hop": 8, "between_forms": ["one that isn't listed", "one that isn't listed"], "atoms_that_move_A": [["Cu", 2.42]], "Cu_at_the_top": {"height_A": 0.46, "neighbours_A": {"Cu": [2.44, 2.45, 2.5, 2.57, 2.58, 2.69, 2.73, 2.81, 2.89]}, "next_atom_beyond_those_A": 3.06, "Voronoi_volume_A3": 14.5, "Bader_charge_e": 0.1, "moment_muB": -0.0}, "top_over_the_lowest_form_eV": {"r²SCAN": 0.8}}, {"hop": 9, "between_forms": ["I", "E"], "atoms_that_move_A": [["Ru", 2.32], ["Cu", 1.19]], "Ru_at_the_top": {"height_A": 0.59, "neighbours_A": {"Cu": [2.41, 2.44, 2.45, 2.5, 2.51, 2.54, 2.62, 2.63, 2.8, 3.0]}, "next_atom_beyond_those_A": 3.26, "Voronoi_volume_A3": 13.3, "Bader_charge_e": -0.17, "moment_muB": 0.61}, "top_over_its_two_ends_eV": {"r²SCAN": [0.31, 0.5]}, "top_over_the_lowest_form_eV": {"r²SCAN": 0.82}}], "lowest_route_along_[1-10]": {"hops_in_a_repeat": 18, "repeat_A": {"[1-10]": 2.53, "[11-6]": 0.0}, "highest_hop": 5, "migration_barrier_eV": {"r²SCAN": 0.67, "PBEsol": 0.65, "RPBE": 0.55}}, "lowest_route_along_[11-6]": {"hops_in_a_repeat": 30, "repeat_A": {"[1-10]": 0.0, "[11-6]": 11.02}, "highest_hop": 9, "migration_barrier_eV": {"r²SCAN": 0.82, "PBEsol": 0.79, "RPBE": 0.69}}}, {"defect": "Ru as an interstitial, or on a site beside an interstitial Cu atom", "searched": {"PET-MAD": {"starts": 178, "forms": 75, "paths": 949}, "r²SCAN": {"forms": 16, "paths": 10, "further_tops_looked_at": 8}}, "forms": [{"form": "A", "Ru": {"height_A": 2.33, "neighbours_A": {"Cu": [2.57, 2.57, 2.59, 2.6, 2.62, 2.62, 2.64, 2.64, 2.67, 2.68, 2.68, 2.71, 2.71]}, "next_atom_beyond_those_A": 3.26, "Voronoi_volume_A3": 12.6, "from_the_nearest_Cu_site_A": 0.08, "Bader_charge_e": -0.19, "moment_muB": 0.0}, "Cu_atom_farthest_off_a_site": {"height_A": 0.11, "neighbours_A": {"Cu": [2.23, 2.28, 2.3, 2.3, 2.32, 2.34, 2.38, 2.39]}, "next_atom_beyond_those_A": 3.07, "Voronoi_volume_A3": 10.7, "from_the_nearest_Cu_site_A": 1.92}, "Ru_to_that_A": 3.26, "host_atoms_well_off_their_sites": 1, "over_the_lowest_form_eV": {"r²SCAN": 0.0}}, {"form": "B", "Ru": {"height_A": 2.31, "neighbours_A": {"Cu": [2.54, 2.54, 2.6, 2.6, 2.6, 2.61, 2.63, 2.63, 2.64, 2.64, 2.68, 2.7, 2.71]}, "next_atom_beyond_those_A": 3.65, "Voronoi_volume_A3": 12.4, "from_the_nearest_Cu_site_A": 0.08, "Bader_charge_e": -0.23, "moment_muB": -0.0}, "Cu_atom_farthest_off_a_site": {"height_A": 0.1, "neighbours_A": {"Cu": [2.23, 2.27, 2.3, 2.32, 2.32, 2.35, 2.36, 2.4]}, "next_atom_beyond_those_A": 2.98, "Voronoi_volume_A3": 10.7, "from_the_nearest_Cu_site_A": 1.92}, "Ru_to_that_A": 5.93, "host_atoms_well_off_their_sites": 1, "over_the_lowest_form_eV": {"r²SCAN": 0.04}}, {"form": "C", "Ru": {"height_A": 2.32, "neighbours_A": {"Cu": [2.54, 2.56, 2.57, 2.61, 2.61, 2.61, 2.62, 2.63, 2.63, 2.66, 2.68, 2.71, 2.72]}, "next_atom_beyond_those_A": 3.65, "Voronoi_volume_A3": 12.4, "from_the_nearest_Cu_site_A": 0.08, "Bader_charge_e": -0.23, "moment_muB": -0.0}, "Cu_atom_farthest_off_a_site": {"height_A": 0.08, "neighbours_A": {"Cu": [2.23, 2.27, 2.3, 2.3, 2.33, 2.34, 2.38, 2.43]}, "next_atom_beyond_those_A": 2.87, "Voronoi_volume_A3": 10.6, "from_the_nearest_Cu_site_A": 1.91}, "Ru_to_that_A": 4.29, "host_atoms_well_off_their_sites": 1, "over_the_lowest_form_eV": {"r²SCAN": 0.05}}, {"form": "D", "Ru": {"height_A": 1.72, "neighbours_A": {"Cu": [2.46, 2.5, 2.51, 2.53, 2.54, 2.55, 2.58, 2.6, 2.62, 2.68, 2.7]}, "next_atom_beyond_those_A": 3.2, "Voronoi_volume_A3": 12.7, "from_the_nearest_Cu_site_A": 0.09, "Bader_charge_e": -0.2, "moment_muB": 0.0}, "Cu_atom_farthest_off_a_site": {"height_A": 0.03, "neighbours_A": {"Cu": [2.23, 2.25, 2.28, 2.29, 2.33, 2.44, 2.47, 2.69, 2.85], "Ru": [2.46]}, "next_atom_beyond_those_A": 3.39, "Voronoi_volume_A3": 10.6, "from_the_nearest_Cu_site_A": 1.9}, "Ru_to_that_A": 2.46, "host_atoms_well_off_their_sites": 1, "over_the_lowest_form_eV": {"r²SCAN": 0.25}}, {"form": "E", "Ru": {"height_A": 0.86, "neighbours_A": {"Cu": [2.47, 2.47, 2.47, 2.47, 2.55, 2.55, 2.56, 2.58, 2.62, 2.62]}, "next_atom_beyond_those_A": 2.97, "Voronoi_volume_A3": 12.6, "from_the_nearest_Cu_site_A": 0.16, "Bader_charge_e": -0.21, "moment_muB": 0.0}, "Cu_atom_farthest_off_a_site": {"height_A": 0.09, "neighbours_A": {"Cu": [2.24, 2.26, 2.3, 2.3, 2.32, 2.36, 2.39, 2.45]}, "next_atom_beyond_those_A": 2.8, "Voronoi_volume_A3": 10.6, "from_the_nearest_Cu_site_A": 1.93}, "Ru_to_that_A": 4.55, "host_atoms_well_off_their_sites": 1, "over_the_lowest_form_eV": {"r²SCAN": 0.37}}, {"form": "F", "Ru": {"height_A": 0.48, "neighbours_A": {"Cu": [2.33, 2.33, 2.37, 2.42, 2.51, 2.51, 2.51, 2.52]}, "next_atom_beyond_those_A": 2.89, "Voronoi_volume_A3": 12.1, "from_the_nearest_Cu_site_A": 1.74, "Bader_charge_e": -0.24, "moment_muB": 0.0}, "over_the_lowest_form_eV": {"r²SCAN": 0.89}}], "main_hops": [{"hop": 1, "between_forms": ["D", "one that isn't listed"], "atoms_that_move_A": [["Cu", 2.23], ["Cu", 2.15], ["Cu", 1.9]], "Cu_at_the_top": {"height_A": 0.16, "neighbours_A": {"Cu": [2.25, 2.28, 2.29, 2.33, 2.35, 2.41, 2.45, 2.52]}, "next_atom_beyond_those_A": 2.92, "Voronoi_volume_A3": 11.3, "Bader_charge_e": -0.06, "moment_muB": -0.0}, "top_over_the_lowest_form_eV": {"r²SCAN": 0.78}}, {"hop": 2, "between_forms": ["D", "D"], "atoms_that_move_A": [["Ru", 2.36], ["Cu", 2.34], ["Cu", 2.34]], "Ru_at_the_top": {"height_A": 1.73, "neighbours_A": {"Cu": [2.38, 2.42, 2.47, 2.47, 2.52, 2.56, 2.57, 2.73, 2.83, 2.89]}, "next_atom_beyond_those_A": 3.06, "Voronoi_volume_A3": 13.0, "Bader_charge_e": -0.17, "moment_muB": 0.33}, "top_over_its_two_ends_eV": {"r²SCAN": [0.57, 0.57]}, "top_over_the_lowest_form_eV": {"r²SCAN": 0.81}}, {"hop": 3, "between_forms": ["E", "F"], "atoms_that_move_A": [["Cu", 2.28], ["Cu", 2.27], ["Ru", 2.13]], "Ru_at_the_top": {"height_A": 0.03, "neighbours_A": {"Cu": [2.33, 2.33, 2.45, 2.47, 2.48, 2.49, 2.51, 2.57, 2.63, 2.77]}, "next_atom_beyond_those_A": 3.48, "Voronoi_volume_A3": 12.0, "Bader_charge_e": -0.27, "moment_muB": 0.15}, "top_over_its_two_ends_eV": {"r²SCAN": [0.93, 0.41]}, "top_over_the_lowest_form_eV": {"r²SCAN": 1.3}}], "lowest_route_along_[1-10]": {"hops_in_a_repeat": 4, "repeat_A": {"[1-10]": 2.53, "[11-6]": 0.0}, "highest_hop": 2, "migration_barrier_eV": {"r²SCAN": 0.81, "PBEsol": 0.82, "RPBE": 0.7}}, "lowest_route_along_[11-6]": {"hops_in_a_repeat": 10, "repeat_A": {"[1-10]": 0.0, "[11-6]": 11.02}, "highest_hop": 3, "migration_barrier_eV": {"r²SCAN": 1.3, "PBEsol": 1.32, "RPBE": 1.06}}}], "result": {"in the perfect crystal": {"carried_in_r²SCAN_by": "Ru in place of Cu, with one Cu vacancy", "activation_energy_eV": {"r²SCAN": 2.39, "PBEsol": 2.56, "RPBE": 2.2}}, "along [1-10]": {"carried_in_r²SCAN_by": "Ru in place of Cu, with one Cu vacancy", "activation_energy_eV": {"r²SCAN": 1.45, "PBEsol": 1.52, "RPBE": 1.24}}, "along [11-6]": {"carried_in_r²SCAN_by": "Ru in place of Cu, with one Cu vacancy", "activation_energy_eV": {"r²SCAN": 1.6, "PBEsol": 1.65, "RPBE": 1.38}}, "segregation_energy_eV_negative_if_bound": {"r²SCAN": -0.12, "PBEsol": -0.12, "RPBE": -0.06}, "easiest_top_over_the_lowest_state_in_the_perfect_crystal_eV": {"r²SCAN": 1.33, "PBEsol": 1.39, "RPBE": 1.18}, "easiest_direction_less_the_perfect_crystal_eV": {"r²SCAN": -0.95, "PBEsol": -1.05, "RPBE": -0.96}, "agreement": "The methods agree on the sign. In r²SCAN, PBEsol and RPBE the activation energy is lower along the boundary. They span 0.10 eV, or 10% of the largest.", "with_the_segregation_energy_counted": {"about": "That difference plus the segregation energy is the change in the activation energy of the flux of Ru, while it's dilute and in equilibrium with the perfect crystal. A strongly bound one soon fills its sites, and then gains less.", "easiest_direction_less_the_perfect_crystal_eV": {"r²SCAN": -1.06, "PBEsol": -1.17, "RPBE": -1.02}, "agreement": "The methods agree on the sign. In r²SCAN, PBEsol and RPBE that flux has a lower activation energy along the boundary. They span 0.15 eV, or 13% of the largest."}, "log10_rates": {"about": "The common logarithm of (kT/h) exp(−E/kT), per second, with that activation energy as E. The prefactor is assumed, and entropies and correlation are left out, so it may be off by a few powers of ten.", "at_100_C": {"easiest direction": {"r²SCAN": -6.7, "PBEsol": -7.6, "RPBE": -3.9, "spread": 3.7}, "perfect crystal": {"r²SCAN": -19.4, "PBEsol": -21.7, "RPBE": -16.8, "spread": 4.9}}, "at_400_C": {"easiest direction": {"r²SCAN": 2.3, "PBEsol": 1.8, "RPBE": 3.9, "spread": 2.1}, "perfect crystal": {"r²SCAN": -4.7, "PBEsol": -6.0, "RPBE": -3.3, "spread": 2.7}}}}, "structures": {"of": "Ru in place of Cu, with one Cu vacancy, at the boundary, relaxed in r²SCAN", "cell_A": [[10.1135, 0.0, 0.0], [5.0567, 11.0209, 0.0], [0.0, 0.0, 23.4153]], "boundary_at_z_A": 11.71, "symbols": "Cu Cu Cu Cu Cu Cu Cu Cu Cu Cu Cu Cu Cu Cu Cu Cu Cu Cu Cu Cu Cu Cu Cu Cu Cu Cu Cu Cu Cu Cu Cu Cu Cu Cu Cu Cu Cu Cu Cu Cu Cu Cu Cu Cu Cu Cu Cu Cu Cu Cu Cu Cu Cu Cu Cu Cu Cu Cu Cu Cu Cu Cu Cu Cu Cu Cu Cu Cu Cu Cu Cu Cu Cu Cu Cu Cu Cu Cu Cu Cu Cu Cu Cu Cu Cu Cu Cu Cu Cu Cu Cu Cu Cu Cu Cu Cu Cu Cu Cu Cu Cu Cu Cu Cu Cu Cu Cu Cu Cu Cu Cu Cu Cu Cu Cu Cu Cu Cu Cu Cu Cu Cu Cu Cu Cu Cu Cu Cu Cu Cu Cu Cu Cu Cu Cu Cu Cu Cu Cu Cu Cu Cu Cu Cu Cu Cu Cu Cu Cu Cu Cu Cu Cu Cu Cu Cu Cu Cu Cu Cu Cu Cu Cu Cu Cu Cu Cu Cu Cu Cu Cu Cu Cu Cu Cu Cu Cu Cu Cu Cu Cu Cu Cu Cu Cu Cu Cu Cu Cu Cu Cu Cu Cu Cu Cu Cu Cu Cu Cu Cu Cu Cu Cu Cu Cu Cu Cu Cu Cu Cu Cu Cu Cu Cu Cu Cu Cu Cu Cu Cu Cu Cu Ru", "lowest_form_A": [[1.26, 10.59, 0.04], [1.26, 7.37, 0.92], [0.0, 1.46, 1.1], [1.26, 3.48, 1.74], [0.0, 9.27, 1.76], [0.0, 3.76, 21.65], [1.26, 8.99, 21.68], [0.0, 6.97, 22.31], [1.26, 1.86, 22.49], [1.26, 5.08, 23.37], [3.79, 10.59, 0.04], [3.79, 7.37, 0.92], [2.53, 1.46, 1.1], [3.79, 3.48, 1.74], [2.53, 9.27, 1.76], [2.53, 3.76, 21.65], [3.79, 8.99, 21.68], [2.53, 6.97, 22.31], [3.79, 1.86, 22.49], [3.79, 5.08, 23.37], [6.32, 10.59, 0.04], [6.32, 7.37, 0.92], [5.06, 1.46, 1.1], [6.32, 3.48, 1.74], [5.06, 9.27, 1.76], [5.06, 3.76, 21.65], [6.32, 8.99, 21.68], [5.06, 6.97, 22.31], [6.32, 1.86, 22.49], [6.32, 5.08, 23.37], [8.85, 10.59, 0.04], [8.85, 7.37, 0.92], [7.58, 1.46, 1.1], [8.85, 3.48, 1.74], [7.58, 9.27, 1.76], [7.58, 3.76, 21.65], [8.85, 8.99, 21.68], [7.58, 6.97, 22.31], [8.85, 1.86, 22.49], [8.85, 5.08, 23.37], [-0.0, 5.63, 2.31], [1.26, 0.13, 2.72], [1.26, 7.7, 3.34], [0.0, 2.15, 3.49], [1.26, 4.24, 4.12], [-0.0, 9.7, 4.29], [-0.0, 6.26, 4.92], [1.26, 0.69, 5.16], [0.0, 2.74, 5.87], [1.26, 8.27, 5.85], [1.26, 4.81, 6.55], [-0.0, 10.27, 6.8], [-0.0, 6.84, 7.43], [1.26, 1.25, 7.63], [0.0, 3.34, 8.24], [1.26, 8.82, 8.36], [1.26, 5.36, 8.95], [-0.0, 10.92, 9.4], [0.04, 7.21, 10.0], [1.26, 2.04, 10.02], [0.03, 4.11, 10.61], [1.26, 9.19, 10.73], [1.26, 0.37, 11.75], [1.26, 3.82, 12.65], [0.04, 9.44, 12.8], [0.02, 1.78, 13.42], [-0.01, 5.4, 14.08], [1.26, 10.88, 14.38], [1.26, 3.32, 15.04], [0.02, 8.85, 15.17], [1.26, 6.78, 15.77], [-0.0, 1.32, 15.95], [-0.0, 4.76, 16.63], [1.26, 10.32, 16.83], [0.0, 8.27, 17.55], [1.26, 2.74, 17.54], [1.26, 6.21, 18.25], [-0.0, 0.75, 18.48], [0.0, 4.18, 19.12], [1.26, 9.76, 19.29], [0.0, 7.67, 19.93], [1.26, 2.18, 20.07], [1.26, 5.64, 20.69], [0.0, 0.12, 21.1], [2.53, 5.63, 2.31], [3.79, 0.13, 2.72], [3.79, 7.7, 3.34], [2.53, 2.15, 3.49], [3.79, 4.24, 4.12], [2.53, 9.7, 4.29], [2.53, 6.26, 4.92], [3.79, 0.69, 5.16], [2.53, 2.74, 5.87], [3.79, 8.27, 5.86], [3.79, 4.81, 6.56], [2.53, 10.27, 6.8], [2.53, 6.84, 7.43], [3.79, 1.26, 7.62], [2.53, 3.34, 8.24], [3.79, 8.81, 8.38], [3.78, 5.38, 8.98], [2.53, 10.92, 9.4], [2.49, 7.21, 10.0], [3.78, 2.05, 10.04], [2.5, 4.11, 10.61], [3.78, 9.13, 10.78], [3.69, 5.95, 11.71], [3.81, 0.38, 11.76], [3.79, 3.68, 12.63], [2.49, 9.44, 12.81], [3.76, 7.51, 13.5], [2.51, 1.78, 13.42], [2.54, 5.39, 14.08], [3.78, 10.88, 14.37], [3.79, 3.31, 15.04], [2.51, 8.85, 15.18], [3.8, 6.78, 15.86], [2.53, 1.32, 15.96], [2.53, 4.76, 16.63], [3.79, 10.33, 16.83], [2.53, 8.27, 17.55], [3.79, 2.74, 17.55], [3.79, 6.2, 18.28], [2.53, 0.75, 18.48], [2.53, 4.18, 19.12], [3.79, 9.76, 19.29], [2.53, 7.67, 19.93], [3.79, 2.19, 20.07], [3.79, 5.64, 20.7], [2.53, 0.12, 21.1], [5.06, 5.63, 2.32], [6.32, 0.13, 2.72], [6.32, 7.7, 3.34], [5.06, 2.15, 3.49], [6.32, 4.24, 4.12], [5.06, 9.7, 4.29], [5.06, 6.26, 4.92], [6.32, 0.69, 5.16], [5.06, 2.75, 5.87], [6.32, 8.27, 5.86], [6.32, 4.81, 6.56], [5.06, 10.26, 6.81], [5.06, 6.83, 7.42], [6.32, 1.27, 7.61], [5.06, 3.34, 8.25], [6.32, 8.81, 8.39], [6.32, 5.37, 8.98], [5.05, 10.89, 9.43], [5.04, 7.22, 9.96], [6.32, 2.05, 10.03], [5.04, 4.11, 10.62], [6.32, 9.11, 10.79], [6.32, 5.96, 11.69], [6.32, 0.4, 11.77], [6.32, 3.66, 12.62], [5.04, 9.51, 12.81], [6.32, 7.52, 13.49], [5.05, 1.76, 13.45], [5.06, 5.38, 14.04], [6.32, 10.89, 14.38], [6.32, 3.31, 15.04], [5.05, 8.87, 15.2], [6.32, 6.78, 15.84], [5.06, 1.32, 15.97], [5.06, 4.75, 16.63], [6.32, 10.33, 16.84], [5.06, 8.27, 17.57], [6.32, 2.75, 17.55], [6.32, 6.2, 18.27], [5.06, 0.75, 18.48], [5.06, 4.18, 19.13], [6.32, 9.76, 19.3], [5.06, 7.67, 19.93], [6.32, 2.18, 20.07], [6.32, 5.64, 20.7], [5.06, 0.12, 21.1], [7.58, 5.63, 2.32], [8.85, 0.13, 2.72], [8.85, 7.7, 3.34], [7.59, 2.15, 3.49], [8.85, 4.24, 4.12], [7.58, 9.7, 4.29], [7.58, 6.26, 4.92], [8.85, 0.69, 5.16], [7.59, 2.75, 5.87], [8.85, 8.27, 5.86], [8.85, 4.81, 6.56], [7.58, 10.26, 6.81], [7.58, 6.83, 7.42], [8.85, 1.26, 7.62], [7.59, 3.34, 8.25], [8.85, 8.82, 8.38], [8.86, 5.38, 8.98], [7.59, 10.89, 9.43], [7.6, 7.22, 9.96], [8.86, 2.05, 10.03], [7.6, 4.1, 10.62], [8.85, 9.13, 10.78], [8.95, 5.95, 11.71], [8.84, 0.38, 11.76], [8.86, 3.67, 12.63], [7.6, 9.51, 12.81], [8.88, 7.51, 13.49], [7.59, 1.76, 13.45], [7.58, 5.38, 14.04], [8.86, 10.88, 14.37], [8.85, 3.31, 15.04], [7.59, 8.87, 15.2], [8.85, 6.78, 15.85], [7.58, 1.32, 15.97], [7.59, 4.75, 16.63], [8.85, 10.33, 16.83], [7.58, 8.27, 17.57], [8.85, 2.74, 17.55], [8.85, 6.2, 18.28], [7.58, 0.75, 18.48], [7.59, 4.18, 19.13], [8.85, 9.76, 19.29], [7.58, 7.67, 19.93], [8.85, 2.18, 20.07], [8.85, 5.64, 20.7], [7.58, 0.12, 21.1], [1.27, 7.09, 12.43]], "top_of_the_easiest_route_A": [[1.26, 10.59, 0.04], [1.26, 7.37, 0.92], [0.0, 1.46, 1.1], [1.26, 3.48, 1.74], [0.0, 9.27, 1.76], [0.0, 3.76, 21.65], [1.26, 8.99, 21.68], [0.0, 6.97, 22.31], [1.26, 1.86, 22.49], [1.26, 5.08, 23.37], [3.79, 10.59, 0.04], [3.79, 7.37, 0.92], [2.53, 1.46, 1.1], [3.79, 3.48, 1.74], [2.53, 9.27, 1.76], [2.53, 3.76, 21.65], [3.79, 8.99, 21.68], [2.53, 6.97, 22.31], [3.79, 1.86, 22.49], [3.79, 5.08, 23.37], [6.32, 10.59, 0.04], [6.32, 7.37, 0.92], [5.06, 1.46, 1.1], [6.32, 3.48, 1.74], [5.06, 9.27, 1.76], [5.06, 3.76, 21.65], [6.32, 8.99, 21.68], [5.06, 6.97, 22.31], [6.32, 1.86, 22.49], [6.32, 5.08, 23.37], [8.85, 10.59, 0.04], [8.85, 7.37, 0.92], [7.58, 1.46, 1.1], [8.85, 3.48, 1.74], [7.58, 9.27, 1.76], [7.58, 3.76, 21.65], [8.85, 8.99, 21.68], [7.58, 6.97, 22.31], [8.85, 1.86, 22.49], [8.85, 5.08, 23.37], [0.01, 5.63, 2.31], [1.27, 0.13, 2.72], [1.28, 7.7, 3.34], [0.01, 2.15, 3.49], [1.28, 4.24, 4.12], [0.02, 9.7, 4.28], [0.03, 6.26, 4.92], [1.3, 0.69, 5.15], [0.04, 2.74, 5.87], [1.3, 8.28, 5.86], [1.3, 4.8, 6.56], [0.04, 10.27, 6.8], [0.05, 6.84, 7.41], [1.32, 1.26, 7.61], [0.06, 3.33, 8.25], [1.32, 8.84, 8.39], [1.33, 5.37, 8.97], [0.07, 10.91, 9.43], [0.1, 7.26, 9.93], [1.37, 2.06, 10.0], [0.07, 4.08, 10.61], [1.38, 6.0, 11.7], [1.19, 0.42, 11.71], [1.26, 3.7, 12.64], [-0.05, 9.53, 12.85], [1.07, 7.48, 13.52], [-0.06, 1.73, 13.41], [-0.06, 5.35, 14.07], [1.26, 10.84, 14.35], [1.21, 3.29, 15.04], [-0.09, 8.87, 15.22], [1.21, 6.76, 15.87], [-0.06, 1.3, 15.95], [-0.04, 4.74, 16.64], [1.21, 10.33, 16.84], [-0.04, 8.27, 17.58], [1.22, 2.74, 17.55], [1.23, 6.19, 18.29], [-0.03, 0.74, 18.48], [-0.03, 4.17, 19.13], [1.24, 9.76, 19.3], [-0.01, 7.66, 19.94], [1.24, 2.18, 20.07], [1.26, 5.63, 20.7], [-0.01, 0.12, 21.1], [2.54, 5.63, 2.31], [3.8, 0.13, 2.72], [3.81, 7.7, 3.34], [2.54, 2.15, 3.49], [3.81, 4.24, 4.11], [2.55, 9.7, 4.28], [2.56, 6.26, 4.92], [3.82, 0.69, 5.16], [2.56, 2.74, 5.86], [3.83, 8.27, 5.85], [3.84, 4.8, 6.54], [2.57, 10.27, 6.8], [2.57, 6.84, 7.41], [3.85, 1.26, 7.63], [2.59, 3.35, 8.24], [3.85, 8.81, 8.35], [3.86, 5.36, 8.93], [2.57, 10.91, 9.42], [2.65, 7.2, 9.94], [3.88, 2.08, 10.04], [2.6, 4.16, 10.63], [3.95, 9.13, 10.72], [3.9, 6.27, 11.98], [3.71, 0.4, 11.75], [3.79, 3.75, 12.66], [2.92, 8.8, 12.91], [2.49, 1.76, 13.44], [2.49, 5.42, 14.06], [3.72, 10.81, 14.33], [3.74, 3.31, 15.05], [2.43, 8.83, 15.23], [3.74, 6.78, 15.79], [2.48, 1.32, 15.98], [2.49, 4.75, 16.62], [3.74, 10.31, 16.82], [2.49, 8.26, 17.58], [3.76, 2.74, 17.55], [3.76, 6.2, 18.26], [2.5, 0.75, 18.49], [2.51, 4.17, 19.12], [3.77, 9.75, 19.29], [2.51, 7.66, 19.94], [3.77, 2.19, 20.07], [3.78, 5.64, 20.69], [2.52, 0.12, 21.1], [5.06, 5.63, 2.31], [6.33, 0.13, 2.72], [6.34, 7.7, 3.34], [5.07, 2.15, 3.49], [6.34, 4.24, 4.12], [5.08, 9.7, 4.28], [5.09, 6.26, 4.91], [6.35, 0.69, 5.16], [5.09, 2.75, 5.87], [6.36, 8.27, 5.85], [6.37, 4.8, 6.56], [5.1, 10.27, 6.79], [5.11, 6.83, 7.41], [6.37, 1.26, 7.61], [5.13, 3.34, 8.25], [6.37, 8.82, 8.36], [6.4, 5.36, 8.96], [5.12, 10.91, 9.38], [5.15, 7.19, 9.95], [6.39, 2.07, 10.02], [5.08, 4.19, 10.64], [6.42, 9.15, 10.74], [6.45, 5.96, 11.7], [6.2, 0.47, 11.78], [6.31, 3.65, 12.62], [5.14, 9.55, 12.77], [6.18, 7.5, 13.47], [5.0, 1.77, 13.48], [5.03, 5.36, 14.09], [6.28, 10.89, 14.41], [6.28, 3.3, 15.05], [4.95, 8.84, 15.14], [6.27, 6.78, 15.84], [5.02, 1.3, 15.97], [5.02, 4.75, 16.63], [6.27, 10.32, 16.84], [5.02, 8.26, 17.54], [6.29, 2.74, 17.55], [6.29, 6.2, 18.27], [5.03, 0.74, 18.49], [5.04, 4.18, 19.12], [6.3, 9.75, 19.3], [5.04, 7.67, 19.92], [6.3, 2.18, 20.07], [6.31, 5.64, 20.7], [5.05, 0.12, 21.1], [7.59, 5.63, 2.32], [8.86, 0.13, 2.72], [8.87, 7.7, 3.34], [7.6, 2.15, 3.49], [8.87, 4.24, 4.12], [7.61, 9.7, 4.28], [7.62, 6.26, 4.92], [8.88, 0.69, 5.16], [7.62, 2.75, 5.87], [8.89, 8.27, 5.86], [8.89, 4.8, 6.57], [7.63, 10.27, 6.8], [7.64, 6.84, 7.41], [8.9, 1.26, 7.63], [7.66, 3.32, 8.25], [8.9, 8.83, 8.37], [8.92, 5.38, 8.98], [7.65, 10.92, 9.41], [7.67, 7.24, 9.93], [8.94, 1.99, 10.09], [7.65, 4.08, 10.61], [8.92, 9.14, 10.79], [8.97, 5.96, 11.68], [8.66, 0.24, 11.81], [8.85, 3.68, 12.63], [7.57, 9.54, 12.81], [8.71, 7.51, 13.48], [7.55, 1.76, 13.46], [7.54, 5.37, 14.05], [8.8, 10.89, 14.42], [8.8, 3.3, 15.05], [7.49, 8.86, 15.19], [8.8, 6.77, 15.85], [7.54, 1.29, 15.95], [7.54, 4.75, 16.63], [8.79, 10.33, 16.86], [7.55, 8.26, 17.57], [8.81, 2.73, 17.55], [8.82, 6.2, 18.27], [7.56, 0.74, 18.48], [7.56, 4.17, 19.13], [8.83, 9.76, 19.3], [7.57, 7.66, 19.93], [8.83, 2.18, 20.07], [8.84, 5.64, 20.7], [7.58, 0.12, 21.1], [1.42, 9.14, 10.93]]}, "notes_on_the_results": {"doubts": ["For Ru in place of Cu, with one Cu vacancy, at the boundary: in this narrow cell it can travel through its periodic image, by a closed row of displaced atoms or by leaving a part of itself behind, which is no lone defect's route. Such forms, and the hops whose proposed paths do so, were set aside. ", "For Ru as an interstitial, or on a site beside an interstitial Cu atom, at the boundary: in this narrow cell it can travel through its periodic image, by a closed row of displaced atoms or by leaving a part of itself behind, which is no lone defect's route. Such forms, and the hops whose proposed paths do so, were set aside. "]}, "run_times": ["search for forms and paths on the learned potential PET-MAD, 27 runs (107 to 225 atoms): 1 to 2,925 s each on 8 vCPUs (AMD EPYC, AMD EPYC 9755, Intel Xeon).", "search for forms and paths on the learned potential PET-MAD, 4 runs (223 to 225 atoms): 2,738 to 13,048 s each on 16 vCPUs (AMD EPYC 9755).", "force constants on the learned potential PET-MAD, from which DFT's optimiser starts, 82 runs (223 to 225 atoms): 63 to 278 s each on 8 vCPUs (AMD EPYC 9755).", "r²SCAN relaxations of forms, paths and saddles in the DFT code, 89 runs (223 to 225 atoms): 17 to 787 s each on one H100.", "r²SCAN single point, with a search for lower electronic states, in the DFT code, 34 runs (107 to 225 atoms): 31 to 171 s each on one H100.", "PBEsol stresses of the perfect crystal, for its lattice, in the DFT code (1 atoms): 4 s on 16 vCPUs (AMD EPYC).", "PBEsol single point, with a search for lower electronic states, in the DFT code, 16 runs (107 to 225 atoms): 20 to 57 s each on one H100.", "RPBE stresses of the perfect crystal, for its lattice, in the DFT code (1 atoms): 5 s on 16 vCPUs (AMD EPYC).", "RPBE single point, with a search for lower electronic states, in the DFT code, 16 runs (107 to 225 atoms): 22 to 61 s each on one H100.", "r²SCAN single point, with a search for lower electronic states, in the DFT code (224 atoms): 56 s on one H200.", "PBEsol single point, with a search for lower electronic states, in the DFT code (224 atoms): 35 s on one H200.", "RPBE single point, with a search for lower electronic states, in the DFT code (224 atoms): 37 s on one H200.", "r²SCAN relaxations of forms, paths and saddles in the DFT code, 7 runs (107 to 108 atoms): 572 to 1,474 s each on 8 vCPUs (AMD EPYC 9755).", "r²SCAN single point, with a search for lower electronic states, in the DFT code (108 atoms): 371 s on 16 vCPUs (AMD EPYC).", "PBEsol single point, with a search for lower electronic states, in the DFT code (108 atoms): 311 s on 8 vCPUs (AMD EPYC).", "RPBE single point, with a search for lower electronic states, in the DFT code (108 atoms): 339 s on 8 vCPUs (AMD EPYC)."]}